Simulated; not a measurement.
{"formula": "Mg2ZnAl3", "space_group": "R-3m", "property": "Bader charges", "method": {"name": "r²SCAN, with Bader's analysis of the density", "program": "our DFT code", "known_error": "In our tests on over 100 crystals, our DFT code's and VASP's mean charges of an element differed by 0.01 e in the median, and by about 0.3 e at most, in perchlorates, where our DFT code's match a calculation with all the electrons."}, "notes": ["A Bader charge is not an oxidation state: in a salt it's usually smaller, and in an alloy it also counts how the atoms share the space.", "Our own script averages the atoms' charges, and gives any maximum of the density on a bond between two like atoms of a non-metal or metalloid to those atoms.", "Electrons between the atoms, as in an electride, count as an atom's unless the density has a maximum there."], "structure": {"cell": {"a": 5.417, "c": 12.649}, "sites": [["Mg", "6c", 0, 0, 0.3759], ["Zn", "3a", 0, 0, 0], ["Al", "9d", 0.5, 0, 0.5]], "relaxed_in": "r²SCAN", "starting_structure": "a calculated one from the Alexandria database"}, "values": {"mean_charges_e": {"Mg": 1.54, "Zn": -1.42, "Al": -0.55}, "mean_basin_volumes_Å3": {"Mg": 7.0, "Zn": 24.3, "Al": 23.0}}, "ground_state": {"method": "r²SCAN", "program": "our DFT code", "energy_above_hull_meV_per_atom": 24, "magnetic_order": "none"}, "run_times": {"this_property": ["Our DFT code, r²SCAN single point with Bader charges (6 atoms, 1,024 k-points): 11 s on 4 vCPUs (AMD EPYC)."]}}